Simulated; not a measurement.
{"formula": "Tl2InSn2Cl7", "space_group": "Imm2", "property": "Bader charges", "method": {"name": "r²SCAN+rVV10, with Bader's analysis of the density", "program": "our DFT code", "known_error": "In our tests on over 100 crystals, our DFT code's and VASP's mean charges of an element differed by 0.01 e in the median, and by about 0.3 e at most, in perchlorates, where our DFT code's match a calculation with all the electrons."}, "notes": ["A Bader charge is not an oxidation state: in a salt it's usually smaller, and in an alloy it also counts how the atoms share the space.", "Our own script averages the atoms' charges, and gives any maximum of the density on a bond between two like atoms of a non-metal or metalloid to those atoms.", "The values leave out spin–orbit coupling.", "The remaining notes are on the crystal's structure and ground state.", "Without spin–orbit coupling, the gap in r²SCAN+rVV10 of a halide of Tl or Pb is typically about 10% too narrow.", "With spin–orbit coupling a gap in r²SCAN+rVV10 is usually too narrow, so it needn't be nearer the real one than the gap without."], "values": {"mean_charges_e": {"Tl": 0.72, "In": 0.83, "Sn": 1.3, "Cl": -0.7}, "mean_basin_volumes_Å3": {"Tl": 32.6, "In": 34.9, "Sn": 22.7, "Cl": 33.7}}, "structure": {"cell": {"a": 5.504, "b": 23.679, "c": 6.16}, "sites": [["Tl", "4d", 0, 0.2901, 0], ["In", "2a", 0, 0, 0.4812], ["Sn", "4d", 0, 0.3901, 0.5941], ["Cl", "2b", 0, 0.5, 0.7119], ["Cl", "4d", 0, 0.0999, 0.1345], ["Cl", "4d", 0, 0.2679, 0.476], ["Cl", "4d", 0, 0.4153, 0.2012]], "relaxed_in": "r²SCAN+rVV10", "starting_structure": "a calculated one from the Alexandria database"}, "ground_state": {"method": "r²SCAN+rVV10", "program": "our DFT code", "energy_above_hull_meV_per_atom": 118, "magnetic_order": "none"}, "notes_on_the_results": {"notes": ["The basins leave out 5% of the cell, where the density is under 0.001 electrons per bohr³."]}, "run_times": {"this_property": ["Our DFT code, r²SCAN+rVV10 single point with Bader charges (12 atoms, 100 k-points): 68 s on 4 vCPUs (Intel Xeon)."]}}